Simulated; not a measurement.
{"step": "NH2NH* → NH2N* + H*", "face": "Ir(111)", "about": "Part of a network of reactions for the thermal atomic layer deposition of Ir on itself. The slab was cut from the crystal at rev-vdW-DF2's lattice (a = 3.859 Å), and is 11.1 Å thick, with its lowest 67% of atoms held. In rev-vdW-DF2's tests of this slab with Cl, CO and an adatom, a finer k-mesh than the energies' moved an energy of adsorption by up to 0.02 eV (1.0%), a wider cell (where the site was the same) by 0.05 eV (2.3%), and more held layers by 0.06 eV (2.9%), where the percentages are of those energies' mean size.", "method": "Plane-wave PAW DFT in our DFT code. rev-vdW-DF2 made the structures and vibrations, from starts that learned potentials proposed, and r²SCAN+rVV10, optB88-vdW and RPBE are single points on those structures. optB88-vdW is close kin to rev-vdW-DF2, so their agreement shows little, and RPBE has no dispersion, so it binds large fragments too weakly. A star marks what is adsorbed. Each fragment is alone in its cell on a clean face, where a film that grows is crowded and rough. Energies are electronic, with no zero-point energy unless they say so. The slab is Ir96, with its lowest 64 atoms held, in a cell of 1.03 nm² by 27.5 Å, with a dipole correction. Its k-mesh is 2×2 shifted for structures and 3×3 shifted for energies, which are extrapolated from a Gaussian smearing of 0.2 eV. Each energy had a search for lower electronic states. rev-vdW-DF2's also tested for a magnet, and the other methods have spin only where it found one. Wavenumbers are with the slab held still, so by the reduced mass the stretch of a bond to one of its atoms is too low, by up to about half where that atom is much the lighter. Reactants and products are each at their lowest found, and apart, from runs that aren't among those timed here. Atoms count as bonded within 1.22 times the sum of their covalent radii plus 0.1 Å, and hollows of different stacking aren't told apart.", "search": "The learned potential PET-MAD began 18 scans and 40 guesses with the bonds half made, and refined the lowest, which it also tried at 24 other places. Another learned potential climbed from 32 copies of the lowest tops. DFT tried 2 of the lowest paths, and a lower one may exist. Moves between sites and conformers are taken to be faster than the step. One calculator jumped between all these structures, which is the likely cause of any warning on its trajectory's energy.", "known_errors": ["Against 15 barriers of small molecules on Ru, Rh, Ir and NiAl, derived from measurements (three are those of functionals that match molecular beams, one of them RPBE), the mean absolute error was 0.41 eV (46% of the mean size) in rev-vdW-DF2, 0.50 (55%) in r²SCAN+rVV10, 0.35 (39%) in optB88-vdW and 0.16 (18%) in RPBE. On average rev-vdW-DF2 put the 7 from the gas 0.56 eV (77%) too low, the 5 splittings on the surface 0.29 eV (31%) too low and the 3 recombinations 0.28 eV (22%) too high. In rev-vdW-DF2, 29 differences between them of over 0.2 eV (0.87 on average) were 58% off, and 86% had the right sign. So rev-vdW-DF2 missed our pass mark (0.2 eV and 25%, with differences under 50% off and 85% right in sign). RPBE met it. Trends between faces are barely tested. No measured case had a halogen, a precursor or a large ligand, or was on Mo or a silicide.", "A random 162 steps were searched again on PET-MAD alone, about three times as hard and from another seed. In rev-vdW-DF2 its top was over 0.1 eV lower (about 14% of a typical barrier) in 24, and that much higher in 11. Only 10 of the lower ones were converged saddles that lead to the products, and those were at most 0.5 eV lower.", "As a test of the program alone, VASP made r²SCAN+rVV10 single points on the same structures for 1099 steps of smaller fragments without spin. Its barriers differed from our DFT code's by a mean 0.004 eV (0.6% of their mean size), and by at most 0.03."], "outcome": "The top is a saddle that was converged on DFT's forces, with a negative curvature along its mode. DFT relaxations from its two sides gave the structures before and after it. Those could stop at 0.05 eV/Å, so either may be a shelf and no true minimum.", "top_above_the_reactants_eV": {"rev-vdW-DF2": 1.26, "r²SCAN+rVV10": 1.32, "optB88-vdW": 1.28, "RPBE": 1.24, "range": "0.08 eV, 6% of their mean size (0.06 eV without RPBE)"}, "reaction_energy_eV": {"rev-vdW-DF2": 0.21, "r²SCAN+rVV10": 0.26, "optB88-vdW": 0.19, "RPBE": 0.08, "range": "0.18 eV, 97% of their mean size (0.07 eV without RPBE)", "signs": "agree"}, "rates": {"about": "By transition-state theory, at kT/h over the highest in free energy of the top and the two sides, with no tunnelling, diffusion or count of equivalent paths. Where two fragments meet, a constant is per site, and is to be multiplied by both coverages. The adsorbate's atoms vibrate harmonically on a rigid slab, with imaginary modes and those under 50 cm⁻¹ raised to that, which understates the entropy of what is loosely bound.", "°C": [200, 300, 400], "forward": {"rev-vdW-DF2_zero_point_change_to_the_top_eV": -0.19, "rev-vdW-DF2_prefactor_over_the_top_at_300_°C_per_s": "1.5e+13", "log10_rate_constant_per_s": {"rev-vdW-DF2": [1.7, 3.8, 5.3], "r²SCAN+rVV10": [1.1, 3.3, 4.8], "optB88-vdW": [1.5, 3.6, 5.1], "RPBE": [2.0, 4.0, 5.5], "range": [0.9, 0.7, 0.7], "range_without_RPBE": [0.6, 0.5, 0.5]}}, "backward": {"rev-vdW-DF2_zero_point_change_to_the_top_eV": -0.01, "rev-vdW-DF2_prefactor_over_the_top_at_300_°C_per_s": "1.8e+12", "log10_rate_constant_per_s": {"rev-vdW-DF2": [1.1, 3.0, 4.4], "r²SCAN+rVV10": [1.1, 3.0, 4.4], "optB88-vdW": [0.7, 2.7, 4.1], "RPBE": [0.0, 2.2, 3.6], "range": [1.1, 0.8, 0.8], "range_without_RPBE": [0.4, 0.3, 0.3]}}}, "in_rev-vdW-DF2": {"apart": {"NH2NH*": "N to 2 Ir; N to 1 Ir", "H*": "H to 1 Ir", "NH2N*": "N to 3 Ir"}, "along_the_path": {"before": {"eV_against_the_top_on_the_structures_mesh": -1.26, "parting_N1–H2_Å": 1.03, "bonded": "N to 2 Ir; N to 1 Ir"}, "top": {"eV_against_the_top_on_the_structures_mesh": 0.0, "parting_N1–H2_Å": 1.46, "bonded": "N to 2 Ir; H to 1 Ir; N to 1 Ir"}, "after": {"eV_against_the_top_on_the_structures_mesh": -0.79, "parting_N1–H2_Å": 2.87, "bonded": "N to 2 Ir; H to 2 Ir; N to 1 Ir"}}, "at_the_top": {"bonds_to_the_slab_Å": {"N1–Ir(s)": [2.04, 2.21], "H2–Ir(s)": [1.67], "N3–Ir(s)": [2.1]}, "own_bonds_Å": {"N1–N3": 1.47, "N3–H4": 1.03, "N3–H5": 1.03}, "bader_charge_e": -0.18, "bader_charges_e": {"N1": -0.48, "H2": 0.15, "N3": -0.66, "H4": 0.4, "H5": 0.41}, "work_function_eV": {"clean": 5.75, "with_it": 4.9}, "d_band_centre_of_the_bonded_atoms_when_clean_eV": -2.13, "largest_move_of_a_slab_atom_Å": 0.15, "wavenumbers_cm-1": "1175i 193 254 326 434 481 576 693 789 1087 1166 1519 1820 3270 3361", "structure_Å": "N1 0.00 0.00 1.72; H2 1.34 0.59 1.78; N3 0.09 -1.44 2.00; H4 0.94 -1.63 2.56; H5 -0.75 -1.71 2.52; Ir(s) -1.22 0.27 0.11; Ir(s) 1.53 0.28 0.15; Ir(s) 0.15 -2.18 0.04"}}, "run_times": ["a search for a fragment's poses with the learned potential PET-MAD (101 atoms): 131 s on 16 vCPUs (AMD EPYC).", "a search for a step's saddles with the learned potential PET-MAD (101 atoms): 510 s on 16 vCPUs (AMD EPYC).", "rev-vdW-DF2 search for a saddle and its ends in our DFT code, with the learned potential PET-MAD choosing the steps (101 atoms): 1,356 s on 16 vCPUs (AMD EPYC).", "rev-vdW-DF2 relaxation of a slab in our DFT code (96 atoms): 58 s on 16 vCPUs (AMD EPYC).", "rev-vdW-DF2 single point on a slab in our DFT code, with a search for lower electronic states, 3 runs (96 to 101 atoms): 30 to 728 s each on 16 vCPUs (AMD EPYC).", "r²SCAN+rVV10 single point on a slab in our DFT code, with a search for lower electronic states, 2 runs (96 to 101 atoms): 206 to 414 s each on 16 vCPUs (AMD EPYC).", "optB88-vdW single point on a slab in our DFT code, with a search for lower electronic states, 2 runs (96 to 101 atoms): 52 to 106 s each on 16 vCPUs (AMD EPYC).", "RPBE single point on a slab in our DFT code, with a search for lower electronic states, 2 runs (96 to 101 atoms): 39 to 80 s each on 16 vCPUs (AMD EPYC).", "searches for saddles and their ends with a learned potential, and not DFT (101 atoms): 15 s on one shared H100.", "rev-vdW-DF2 force constants of an adsorbate by finite differences in our DFT code (101 atoms): 1,133 s on 16 vCPUs (AMD EPYC)."]}